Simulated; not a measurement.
{"formula": "NiPd12Au6", "space_group": "R-3", "property": "relaxed structure and formation energy", "method": {"name": "r²SCAN", "program": "dft", "known_error": "On magnetic metals in our tests, it missed measured formation enthalpies by 0.08 eV per atom and volumes by 2% on average. Its competing phases and elements may have used any of our builds. Put on one zero, their energies agreed within 0.13 meV per atom in nine of ten, but about one magnetic run in fifty ended in another state."}, "notes": ["A learned potential took the relaxation's first steps, and DFT finished it. No distortion of lower symmetry was looked for, except any that an order of spins or orbitals brings, so the crystal may be unstable against one.", "The values with spin–orbit coupling rest on a further run, with no atom moved and the spins started along c. All the others leave it out.", "The hull is built from a list of measured and predicted phases of these elements, in the same method. Most of those were relaxed by a learned potential and then loosely by DFT, which in a few left the potential's cell as it was.", "In our tests the cohesive energies of 22 transition metals missed by 0.4 eV per atom on average, and a compound carries its elements' errors in proportion.", "The states at the Fermi level are averaged over about 0.1 eV.", "A label such as Pd1 counts that element's sites, in the structure's order.", "The formation energy is relative to ferromagnetic fcc Ni, fcc Pd (ferromagnetic in r²SCAN, unlike the real metal; the moments lower that metal by about 10 meV per Pd atom) and fcc Au.", "Our list of phases has no other structure of this formula, so none was compared.", "r²SCAN can give a metal moments that are too large, or that the real one lacks, and can choose the wrong order."], "structure": {"cell": {"a": 12.248, "c": 6.839}, "sites": [["Ni", "3a", 0, 0, 0], ["Pd", "18f", 0.0173, 0.1365, 0.6735], ["Pd", "18f", 0.0745, 0.5624, 0.6645], ["Au", "18f", 0.0342, 0.2794, 0.3374]], "relaxed_in": "r²SCAN", "before_relaxation": {"source": "a calculated one from the Alexandria database", "space_group": "R-3", "cell": {"a": 12.371, "c": 6.925}, "sites": [["Ni", "3a", 0, 0, 0], ["Pd", "18f", 0.0174, 0.137, 0.6724], ["Pd", "18f", 0.0757, 0.563, 0.6643], ["Au", "18f", 0.0339, 0.2793, 0.3379]]}}, "values": {"formation_energy_eV_per_atom": -0.055, "energy_above_hull_meV_per_atom": 20, "cohesive_energy_eV_per_atom": 3.97, "band_gap_eV": 0.0, "states_at_fermi_level_per_eV_per_atom": 0.73, "unenhanced_sommerfeld_coefficient_mJ_per_K2_per_mol_of_atoms": 1.72, "density_g_per_cm3": 14.11, "volume_Å3_per_atom": 15.59, "magnetic_order": "ferromagnetic", "kind_of_order_is_decided_in_this_method": true, "net_moment_μB_per_formula_unit": 3.58, "formation_energy_with_spin_orbit_eV_per_atom": -0.063, "band_gap_with_spin_orbit_eV": 0.0, "states_at_fermi_level_with_spin_orbit_per_eV_per_atom": 0.79, "dimensions_of_bonding": 3, "is_polar": false, "nearest_neighbours_Å": {"Ni–Pd": 2.73, "Pd–Pd": 2.73, "Pd–Au": 2.79}, "neighbours": {"Ni": "12 Pd (6 at 2.73 and 6 at 2.76 Å) [cuboctahedron]", "Pd1": "7 Pd at 2.73 to 2.90 Å, 1 Ni at 2.73 Å and 4 Au at 2.79 to 2.87 Å [cuboctahedron]", "Pd2": "6 Pd at 2.73 to 2.90 Å, 1 Ni at 2.76 Å and 5 Au at 2.81 to 2.85 Å [cuboctahedron]", "Au": "9 Pd at 2.79 to 2.87 Å and 3 Au (2 at 2.80 and 1 at 2.83 Å) [cuboctahedron]"}, "shortest_distances_of_other_pairs_Å": {"Ni–Au": 3.97}, "lowest_mixture_of_other_formulas": [{"formula": "PdAu", "space_group": "I4_1/amd", "share_of_atoms": 0.474, "formation_energy_eV_per_atom": -0.111, "structure_is_from": "our own calculations"}, {"formula": "Pd3Au", "space_group": "Pm-3m", "share_of_atoms": 0.316, "formation_energy_eV_per_atom": -0.055, "structure_is_from": "the Materials Project"}, {"formula": "NiPd3", "space_group": "P4/mmm", "share_of_atoms": 0.21, "formation_energy_eV_per_atom": -0.023, "structure_is_by_analogy": true}], "energy_above_that_mixture_meV_per_atom": 20}, "run_times": {"relaxation_and_ground_state": ["The learned potential PET-OMat, first guess at the structure, which DFT may not use (19 atoms): 7 s on 4 vCPUs (AMD EPYC).", "r²SCAN single point (19 atoms, 32 k-points, spin-polarised): 41 s on 4 vCPUs (Intel Xeon).", "r²SCAN single point, 12 runs: from 17 s (19 atoms, 175 k-points, light settings) to 9.5 min (76 atoms, 80 k-points, spin-polarised) on 16 vCPUs, summing to 33 min.", "r²SCAN relaxation (19 atoms, 135 k-points, spin-polarised, 5 steps): 46 s on 16 vCPUs (Intel Xeon).", "r²SCAN single point (38 atoms, 160 k-points, spin-polarised): 37 min on 32 vCPUs (AMD EPYC).", "r²SCAN single point with band energies (19 atoms, 320 k-points, bands at 154 k-points, spin-polarised): 2.1 min on 16 vCPUs (Intel Xeon).", "r²SCAN single point with density of states (19 atoms, 80 k-points, 640-point k-mesh for the density of states, spin-polarised): 90 s on 16 vCPUs (Intel Xeon).", "r²SCAN+SOC single point with density of states (19 atoms, 80 k-points, 640-point k-mesh for the density of states): 4.0 min on 16 vCPUs (Intel Xeon).", "Together these used 31 vCPU-hours."]}}